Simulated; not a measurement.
{"title": "A matched pair for the selective deposition of Ru: RuO₄, with no inhibitor, on O-covered Mo and on SiO₂", "precursor": "RuO₄ [ruthenium tetroxide]", "co-reactant": "H₂ [hydrogen]", "series": ["Selective deposition: RuO₄ [ruthenium tetroxide], with no inhibitor, on two surfaces. The first is each member in turn, and the second is amorphous SiO₂ with 4.1 OH per nm²", "Selective deposition: each precursor, with no inhibitor, on two surfaces. The first is Mo(110), with half a layer of O in threefold hollows (2×1), and the second is amorphous SiO₂ with 4.1 OH per nm²"], "method": "Plane-wave PAW DFT, on periodic slabs. Learned potentials quenched any glass and proposed the poses and paths, and r²SCAN+rVV10 refined the lowest, so it gives the structures, bond lengths and charges. The other functionals' energies are single points on those structures, with hybrids only where the slab has a gap. A lower pose or path may exist, and only a few sorts of first reaction were searched.", "known_errors": "Such calculations failed our test of whether they predict a measured selectivity. A kinetic rule, which we fixed beforehand, turned their energies into a call of growth on one surface, on the other, or with no selectivity. It was right for 22 of 50 published cases (44%), where always saying “no selectivity” is right for 25. Of the 25 selective cases it got 6 and had 3 backwards, and it called 9 of the other 25 selective. Where all the functionals agreed it was right for 19 of 38. On 24 further cases it got 11, as does that same guess. This tests the slabs, the energies and that rule together, and says nothing of any one energy's accuracy. The simpler comparisons of rates that are given here weren't tested themselves, and neither they nor the methods' agreement should be read as a forecast of whether or where a film grows. Each surface is one small, ideal patch, which is taken to stay as it is. A rate is that of the most reactive site that was found, however scarce, so a face with few such sites can seem as reactive as one with many. Steps, grain boundaries, dirt, later reactions, the precursor's decomposition in the gas and the growth of nuclei are left out, so a ratio of first steps' rates isn't a film's selectivity. This method's transition states missed our check against measurements: r²SCAN+rVV10 put 18 of 19, mostly of small molecules on silicon and metals, lower against the gas than experiments do, and was off by 0.38 eV on average (76% of their mean size, or 3.7 decades in a rate at 250 °C), and rev-vdW-DF2 by 0.30 eV (59%). A second check judged r²SCAN+rVV10's mean errors by pass marks that we fixed beforehand. Its measurements are mostly of small molecules, and its desorptions mostly of weakly bound ones, near 200 K. The 55 free-energy barriers to desorption from metals were 22% off, mostly too high, which passes, but is no better than guessing one value for all (rev-vdW-DF2 was 30% off, mostly too low, and misses). Without Au and Ag r²SCAN+rVV10's error is 32%, which would miss. The 31 on bare oxides and graphite were 18% off, which passes (rev-vdW-DF2 was 29% off, and misses). The 20 prefactors of desorption were 1.5 decades off, mostly too high, which only just passes, but is no better than guessing one value for all. The 16 free-energy barriers to a first reaction on metals were 26% off, mostly too low, which misses (rev-vdW-DF2 was 26% off, mostly too low, and misses). The 14 free-energy barriers to a layer's decomposition on metals were 51% off, mostly too high, which misses, and is no better than guessing one value for all (rev-vdW-DF2 was 50% off, and misses). The worst was four times too high, in a perfect layer that left its fragments no free site, and 3 more layers gave no value. The 10 chances that a precursor reacts at a collision were 4.2 decades off, too high in 8, which misses, and is no better than guessing one value for all (rev-vdW-DF2 was 4.0 decades off, too high in 8, and misses). About half of those references are our estimates from the dose that saturates a face, whereas the calculation is for its best site. The 12 chances that H₂ or CH₄ reacts at a collision with a metal were 1.6 decades off, too high in 12, which passes (rev-vdW-DF2 was 1.0 decades off, too high in 10, and passes). The 43 full layers' densities were 27% off, which misses. On metals the outcome was right for 42 of 43 molecules that react on heating, and 18 of 27 that leave whole, which misses. Another 5 of its slowest cases hadn't ended. No rate was checked for a precursor of Mo, Ru or Hf, on a native oxide, or for any precursor on a layer. The SiO₂ slab isn't in its lowest form. The values here count from the slab as it was prepared, unless they say otherwise.", "definitions": "Energies are electronic ones, in eV, with no zero-point term. A binding energy, a top and a reaction energy count from the surface and the molecule apart, and are negative where they lie lower. A reaction's top is its highest saddle, or what stands in for one, and its products may lie higher still. Its barrier is that top above the whole molecule's bound state, as it's given. No barrier was searched between that state and the gas or a path's start, so the desorption barrier is taken as the binding's size. A reaction's values are those of the site where its path was followed, and its product may lie lower at another. A table of the fastest reaction's rates takes each method's own fastest at each temperature. A star marks what is bound to the surface, and ·H a molecule or ligand that has taken up a hydrogen.", "rates": {"about": "Rates are by transition-state theory, from each named method's energies on r²SCAN+rVV10's structures, with a value for each temperature. The spread is the range of the methods' logarithms. rev-vdW-DF2 and optB88-vdW are close kin, so their agreement shows little. Gases are ideal, with their translation, rigid rotation, symmetry number and spin. Calculated vibrations are r²SCAN+rVV10's harmonic ones, of the whole molecule and of the surface's light atoms that it engages. A small imaginary one counts as real, and any under 50 cm⁻¹ is raised to that. Estimated vibrations come from a rule of ours, which turns a gas's rigid motions into soft vibrations and is fitted to calculated ones, so their prefactors are only typical ones. On 919 calculated states, most of them outside that fit, it misses the free energy's thermal part by 12% on average (about 13-fold in a rate at 280 °C), and by far more with bulky ligands, so it's shifted to match a like calculated state where there is one. Every site is taken to cover 0.2 nm², to match the calculated one, to ignore its neighbours and to trap each molecule that strikes it while it's empty. Desorption follows from that by detailed balance. “At once” marks a constant over kT/h, about 10¹³ s⁻¹, where this theory fails and no spread is given. A reaction's rate is how fast an unreacted site is converted for good, if that were its only reaction. A product can fall back until its by-product leaves, or until a further step uses it up, which is assumed to take a second. Only the time that a site spends unreacted is counted, so a rate can exceed that step's. An H atom that splits off an arriving molecule on a metal is assumed not to return. The rate includes the wait for a molecule, so it can't exceed the collisions, and methods that all reach that limit may still differ on the barrier. Tunnelling, other conformers and a weakly bound molecule's free gliding are left out, so the spread isn't the whole error. These are single steps on an ideal face, and not rates of growth.", "celsius": [150, 250, 350], "pressures_Pa": {"precursor": 10, "co-reactant": 100}}, "surfaces": {"O-covered Mo": {"is": "Mo(110), with half a layer of O in threefold hollows (2×1)", "note": "The pattern of O is borrowed from W(110).", "work_function_eV": {"r²SCAN+rVV10": 5.17}}, "SiO₂": {"is": "amorphous SiO₂ with 4.1 OH per nm²", "note": "This is one patch of 1.5 nm² of one glass, whose sites differ from each other and from other patches'. It has strained small rings, and hollows about 5 Å deep.", "slab's_band_edges_from_the_vacuum_eV": {"r²SCAN+rVV10": {"highest_filled": -8.15, "lowest_empty": -1.93}, "HSE06-D3(BJ)": {"highest_filled": -9.09, "lowest_empty": -1.75}}}}, "precursor_on_the_clean_surfaces": {"O-covered Mo": {"cell": "1.12 nm², 72 atoms before the gas, 3×3 k-points and 540 eV", "doubts": ["Some of these results are doubtful; see the notes after them."], "whole_molecule": {"held_by": "9 bonds between its O and the face's Mo and 1 bond between its Ru and the face's Mo", "shortest_distances_Å": {"its O to the face's Mo": 2.06, "its Ru to the face's Mo": 2.78}, "its_most_stretched_bond": "Ru–O, by 22%", "bader_charge_of_the_bound_molecule_e": -2.33, "binding_energy_eV": {"r²SCAN+rVV10": -7.18, "rev-vdW-DF2": -6.35, "optB88-vdW": -6.4, "spread": "0.83 eV (12%)"}, "vibrations": "calculated", "desorption": {"log10_prefactor_per_second_at_250_C": 17.6, "log10_rate_constant_per_second": {"r²SCAN+rVV10": [-66.9, -50.7, -39.8], "rev-vdW-DF2": [-57.1, -42.8, -33.1], "optB88-vdW": [-57.7, -43.3, -33.5], "spread": [9.8, 7.9, 6.7]}}}, "fastest_reaction_by_r²SCAN+rVV10_at_250_C": {"equation": "RuO₄ → RuO₃* + O*", "doubts": ["Some of these results are doubtful; see the notes after them."], "sort": "scission of its Ru–O bond", "lengths_at_its_top_Å": {"Ru–O, parting": 2.67}, "bader_charge_of_the_gas's_atoms_at_its_end_e": -2.41, "barrier_eV": {"r²SCAN+rVV10": 0.41, "rev-vdW-DF2": 0.4, "optB88-vdW": 0.41, "spread": "0.01 eV (2%)"}, "top_eV": {"r²SCAN+rVV10": -6.77, "rev-vdW-DF2": -5.95, "optB88-vdW": -6.0, "spread": "0.82 eV (12%)"}, "reaction_energy_eV": {"r²SCAN+rVV10": -6.95, "rev-vdW-DF2": -6.06, "optB88-vdW": -6.1, "spread": "0.89 eV (13%)"}, "vibrations": "calculated", "log10_prefactor_per_second_at_250_C": 13.3, "notes_on_the_results": {"doubts": ["By r²SCAN+rVV10 at 250 °C its product mostly falls back, so its rate rests on the assumed further step, and would be higher if that is quicker, as when its parts move apart on the metal or one of them desorbs.", "One of its bonds parts where no saddle was located, so its saddle is that of another stage."]}}, "log10_rate_of_the_fastest_reaction_per_site_per_second": {"r²SCAN+rVV10": [-2.3, -1.8, -1.4], "rev-vdW-DF2": [-3.1, -2.4, -2.0], "optB88-vdW": [-3.2, -2.5, -2.1], "spread": [0.9, 0.7, 0.7]}, "notes_on_the_results": {"doubts": ["The face has rearranged under the bound molecule, in that 2 of its Mo–O bonds parted. The binding includes that, and no barrier to it was searched for.", "The bound molecule has a bond far longer than in the gas (Ru–O, by 22%), so it's only loosely called whole."]}}, "SiO₂": {"cell": "1.45 nm², 101 atoms before the gas, 1×1 k-points and 540 eV", "whole_molecule": {"held_by": "no bond or hydrogen bond, going by distances", "shortest_distances_Å": {"its Ru to the face's O": 3.24}, "bader_charge_of_the_bound_molecule_e": -0.02, "binding_energy_eV": {"r²SCAN+rVV10": -0.64, "rev-vdW-DF2": -0.49, "optB88-vdW": -0.7, "HSE06-D3(BJ)": -0.7, "ωB97M-V": -0.62, "spread": "0.21 eV (33%)"}, "vibrations": "calculated", "desorption": {"log10_prefactor_per_second_at_250_C": 15.2, "log10_rate_constant_per_second": {"r²SCAN+rVV10": [8.9, 10.1, 10.9], "rev-vdW-DF2": [10.6, 11.5, 12.1], "optB88-vdW": [8.2, 9.5, 10.4], "HSE06-D3(BJ)": [8.2, 9.6, 10.5], "ωB97M-V": [9.1, 10.3, 11.1], "spread": [2.4, 2.0, 1.7]}}}, "fastest_reaction_by_r²SCAN+rVV10_at_250_C": {"equation": "O–H* + RuO₄ → O–RuO₃(OH)*", "doubts": ["Some of these results are doubtful; see the notes after them."], "sort": "addition of the face's O–H to its oxo ligand", "lengths_at_its_top_Å": {"O–H, parting": 1.39, "H–O, forming": 1.07, "Ru–O, forming": 2.22}, "bader_charge_of_the_gas's_atoms_at_its_end_e": -0.1, "barrier_eV": {"r²SCAN+rVV10": 1.28, "rev-vdW-DF2": 1.2, "optB88-vdW": 1.24, "HSE06-D3(BJ)": 1.5, "ωB97M-V": 1.59, "spread": "0.39 eV (30%)"}, "top_eV": {"r²SCAN+rVV10": 0.64, "rev-vdW-DF2": 0.71, "optB88-vdW": 0.53, "HSE06-D3(BJ)": 0.81, "ωB97M-V": 0.97, "spread": "0.44 eV (69%)"}, "reaction_energy_eV": {"r²SCAN+rVV10": 0.51, "rev-vdW-DF2": 0.62, "optB88-vdW": 0.41, "HSE06-D3(BJ)": 0.64, "ωB97M-V": 0.67, "spread": "0.26 eV (51%)"}, "vibrations": "calculated", "log10_prefactor_per_second_at_250_C": 11.0, "notes_on_the_results": {"doubts": ["By r²SCAN+rVV10 at 250 °C its product mostly falls back, so its rate rests on the assumed further step, and would be higher if that is quicker."]}}, "log10_rate_of_the_fastest_reaction_per_site_per_second": {"r²SCAN+rVV10": [-19.1, -17.8, -16.9], "rev-vdW-DF2": [-20.4, -18.8, -17.7], "optB88-vdW": [-17.9, -16.8, -16.0], "HSE06-D3(BJ)": [-20.7, -19.1, -17.9], "ωB97M-V": [-21.1, -19.4, -18.2], "spread": [3.2, 2.6, 2.2]}}}, "co_reactant_on_the_clean_surface": {"O-covered Mo": {"cell": "1.12 nm², 72 atoms before the gas, 3×3 k-points and 540 eV", "whole_molecule": {"held_by": "2 bonds between its H and the face's Mo", "shortest_distances_Å": {"its H to the face's Mo": 1.92}, "its_most_stretched_bond": "H–H, by 14%", "bader_charge_of_the_bound_molecule_e": -0.11, "binding_energy_eV": {"r²SCAN+rVV10": -0.11, "rev-vdW-DF2": -0.03, "optB88-vdW": 0.02, "spread": "0.13 eV (118%)"}, "vibrations": "calculated", "desorption": {"log10_rate_constant_per_second": {"r²SCAN+rVV10": ["at once", "at once", "at once"], "rev-vdW-DF2": ["at once", "at once", "at once"], "optB88-vdW": ["at once", "at once", "at once"]}}}, "fastest_reaction_by_r²SCAN+rVV10_at_250_C": {"equation": "H₂ → H* + H*, on the face's metal atoms", "doubts": ["Some of these results are doubtful; see the notes after them."], "sort": "scission of its H–H bond on the face's metal atoms", "lengths_at_its_top_Å": {"H–H, parting": 1.01}, "bader_charge_of_the_gas's_atoms_at_its_end_e": -0.85, "barrier_eV": {"r²SCAN+rVV10": 0.01, "rev-vdW-DF2": 0.04, "optB88-vdW": 0.07, "spread": "0.06 eV"}, "top_eV": {"r²SCAN+rVV10": -0.1, "rev-vdW-DF2": 0.01, "optB88-vdW": 0.09, "spread": "0.19 eV (190%)"}, "reaction_energy_eV": {"r²SCAN+rVV10": -0.94, "rev-vdW-DF2": -0.77, "optB88-vdW": -0.67, "spread": "0.27 eV (29%)"}, "vibrations": "calculated", "notes_on_the_results": {"doubts": ["By r²SCAN+rVV10 at 250 °C its H could return within a second, so its rate holds only if that H is carried off."]}}, "log10_rate_of_the_fastest_reaction_per_site_per_second": {"r²SCAN+rVV10": [5.0, 4.7, 4.6], "rev-vdW-DF2": [3.7, 3.7, 3.7], "optB88-vdW": [2.7, 2.9, 3.0], "spread": [2.3, 1.8, 1.6]}, "other_reactions": [{"equation": "H₂ → H* + H*, with one H going to the face's O", "r²SCAN+rVV10": {"top_eV": 0.58, "reaction_energy_eV": -0.32}, "notes_on_the_results": {"doubts": ["At 250 °C its product mostly falls back."]}}]}}, "comparison": {"about": "These are calculated steps on ideal slabs, and no forecast of whether or where a film grows, even where the methods agree. A rule that we built on such steps called 22 of 50 published cases of selective deposition rightly (44%), where always saying “no selectivity” gets 25. What follows comes from the same states as the rates above. The precursor's uptake is how often an empty site gains it for at least a second. Where the bound molecule stays that long, every collision is assumed to count, less any that a calculated saddle before that state turns back. Otherwise it's the collisions times the chance of its likeliest reaction that leaves its central atom there. It has a range where a product can fall back or carry that atom off, or where the whole molecule, if it ignored its neighbours, would fill most sites but leaves within a second, as the further step that uses that state up takes a second or no time. Where r²SCAN+rVV10 has a by-product leave within that second, its calculated exit is the further step, and gives no range.", "log10_of_the_precursor's_uptake_on_O-covered Mo_over_that_on_SiO₂": {"r²SCAN+rVV10": ["11.3 to 23.4", "10.0 to 22.0", "9.1 to 21.1"], "rev-vdW-DF2": ["12.2 to 24.7", "10.7 to 23.1", "9.6 to 21.9"], "optB88-vdW": ["10.1 to 22.2", "9.0 to 21.1", "8.2 to 20.3"], "spread": [2.5, 2.0, 1.6]}, "at_250_C": "By r²SCAN+rVV10, on O-covered Mo the precursor binds by 7.2 eV and stays, and is assumed to be taken up at every collision, which is an upper limit, as any barrier on its way in is left out. On O-covered Mo its bound state already has a bond far longer than in the gas, and so is partly reacted. On O-covered Mo the face has to rearrange to reach its bound state. On SiO₂ the precursor is taken up by reacting (O–H* + RuO₄ → O–RuO₃(OH)*), at under 10^-10 s⁻¹, or at about 10^-6 s⁻¹ if that product, which can fall back, is used up at once. Its calculated uptake is at least tenfold faster on O-covered Mo by all 3 methods."}, "run_times": {"about": "Measured hours of all the calculations that this pair draws on, most of which other records share. A card is a GPU.", "programs": ["dft", "dft", "PET-MAD-S 1.6.0", "simple-dftd3 1.7"], "r²SCAN+rVV10": {"core_hours": 611.04}, "rev-vdW-DF2": {"core_hours": 64.53}, "optB88-vdW": {"core_hours": 47.12}, "HSE06-D3(BJ)": {"core_hours": 0.04, "card_hours": 0.03}, "ωB97M-V": {"core_hours": 0.08, "card_hours": 0.05}, "searches, and other runs": {"core_hours": 79.56, "card_hours": 0.03}}}